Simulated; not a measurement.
{"formula": "Na3OCl", "space_group": "Pm-3m", "property": "point defect", "of": {"defect": "Mg on Na's site"}, "method": {"name": "r²SCAN supercell at one k-point, searched from several starting structures in PBEsol, corrected for its size, and set against HSE06's band edges", "program": "VASP 6.6.1, with our DFT code for the band edges and the permittivity, and pydefect 0.10.1 for the correction"}, "notes": ["Charges from +1 to −1 were calculated, in a supercell of 50 atoms whose images lie 10.0 Å apart. There, at one mean-value k-point, away from Γ, VASP relaxed eleven defect structures with PBEsol, and then, with r²SCAN, the best at each charge that the defect held. A relaxation stops, often at its first step in the second functional, once it is predicted to gain under 4 meV more in the first or 8 meV in the second, and that gain is counted. One that runs out of steps may have up to 50 meV left. The size correction (after Kumagai and Oba) uses a static permittivity of 14.5.", "The remaining notes are on the crystal's structure and ground state.", "The gap in r²SCAN is typically 20 to 30% too narrow, by our tests."], "caution": "Some of these results are doubtful; see the notes after them.", "structure": {"cell": {"a": 4.466}, "sites": [["Na", "3c", 0, 0.5, 0.5], ["O", "1b", 0.5, 0.5, 0.5], ["Cl", "1a", 0, 0, 0]], "relaxed_in": "r²SCAN", "starting_structure": "a measured one from the Crystallography Open Database"}, "values": {"host_band_gap_eV": 3.58, "stable_charges": [1, 0], "further_charges_may_be_stable": true, "transition_levels": [{"charges": "+1/0", "above_valence_band_eV": 3.56, "below_conduction_band_eV": 0.02, "kind": "shallow donor"}], "formation_energy_with_fermi_level_at_valence_band_top_eV": {"+1": -1.23, "0": 2.33}, "formation_energy_with_fermi_level_in_mid_gap_eV": 0.56, "growth_for_these_energies": {"favours_the_defect": "most", "chemical_potentials_from_elements_at_0_K_eV": {"Mg": -1.88, "Na": 0.0}, "in_equilibrium_with": ["the phases into which the crystal would decompose, in its place", "elemental Na", "solid Na₂O from the Materials Project", "solid MgO from the Materials Project"]}}, "ground_state": {"method": "r²SCAN", "program": "our DFT code", "energy_above_hull_meV_per_atom": 7, "magnetic_order": "none"}, "notes_on_the_results": {"notes": ["Aligned by the mean electrostatic potential, HSE06's valence-band top lies 0.78 eV below r²SCAN's, and its conduction-band bottom 0.09 eV above r²SCAN's, whose gap is 2.71 eV with the supercell's settings. Unless it is said below, a deep level stays put while those edges move, so its depth changes by that edge's shift.", "The level (+1/0) is shallow: no deeper state of its electron was found by a search that began in PBEsol, and a hydrogen-like model with a calculated band mass of 0.39 free-electron masses binds it by roughly 0.025 eV.", "At a charge of +1, it has 2 O at 1.91 Å, where Na had 2 O at 2.23 Å.", "These energies put the crystal 7 meV per atom above its competing phases of other formulas, which is within the functional's error, so it is taken as level with them, which narrows the chemical potentials' range or fixes them.", "At a charge of −1 the extra electrons spread widely from each of the search's usual starting structures that settled in PBEsol, whose conduction band lies too low. So three distorted starting structures were relaxed again at a k-point where that band lies 0.96 eV higher. The lowest structure that kept those electrons localised wasn't the best at that charge back at the usual k-point. A DX centre isn't ruled out.", "With the Fermi level at the valence-band top, the formation energy is 6.76 eV at a charge of −1. By these runs that charge is never stable, and in a larger cell the defect may not keep it.", "Cl₂ and O₂ are taken as no richer than at 1000 K and 1 bar, and all else is at 0 K. With the Fermi level less than 1.23 eV above the valence-band top its energy is below zero, so it would form until it had pushed the Fermi level back.", "Only the nearest neighbours are listed, so longer bonds may be left out. HSE06 often makes so wide a gap too narrow, by a few tenths of an eV or, in the widest, by over 2 eV, so levels may lie further from one edge or both than is given, and one just inside the true gap may be missed. The edges' error also passes into the formation energies of charged states, and of those with a shallow or localised carrier.", "Another form of this crystal is 3 meV per atom lower, so this one may be unstable to a distortion that this supercell can't hold."], "on_the_method": {"known_error": "Twenty donors' levels were 0.15 eV from measured ones on average, but the seven deeper than 0.1 eV were 0.4 off and the worst 1.4; formation energies were 0.5 eV off for Schottky and Frenkel pairs, nearly all in halides, and a like calculation of neutral oxygen vacancies was 0.8 eV off."}}, "run_times": {"this_property": ["Our DFT code, r²SCAN single point, 2 runs (5 atoms): 3 s (500 k-points) and 4 s (5×5×5 k-mesh) on 4 vCPUs (Intel Xeon).", "Our DFT code, HSE06 single point with band energies (5 atoms, 5×5×5 k-mesh, bands at 2 k-points): 6 s on 16 vCPUs (AMD EPYC).", "Our DFT code, r²SCAN single point with band energies (5 atoms, 256 k-points, bands at 4 k-points): 5 s on 4 vCPUs (Intel Xeon).", "Our DFT code, r²SCAN DFPT Γ-point phonons, permittivity and Born charges with their ground state (5 atoms, 256 k-points, further k-points of its own for the field's response): 31 s on 4 vCPUs (AMD EPYC).", "pydefect, finite-size charge corrections, 10 runs: 2 to 4 s each on 4 vCPUs, summing to 25 s.", "Its runs, timed or not, include those on the perfect crystal, and any on an element, but not those behind its hull of competing phases."]}}